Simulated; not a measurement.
{"formula": "C14H12N2S4", "space_group": "P2_1/c", "property": "electric field gradients and quadrupole couplings", "method": {"name": "r²SCAN+rVV10", "program": "dft", "known_error": "In our tests on 74 crystals, 83 quadrupole couplings of various elements lay typically 10% from the measured ones, and within 25% four times in five, though small ones can be far off."}, "notes": ["The gradients are for atoms at rest. Vzz is the tensor's principal value of largest size. A coupling is the size of eQVzz/h, for the isotope's tabulated quadrupole moment Q (Stone, IAEA, INDC(NDS)-0833, 2021). A site's number counts its element's sites in the structure's order.", "Our tests had no ²H, and no ¹⁴N in a molecule. Where water or a CH₃, NH₃ or NH₄ group turns, a measured coupling is an average, and can be far smaller.", "The remaining notes are on the crystal's structure and ground state.", "In a crystal of molecules, the gap in r²SCAN+rVV10 was typically 35 to 45% narrower than by G₀W₀ in our tests."], "values": {"sites": {"C1": {"Vzz_1e21_V_per_m2": 2.91, "asymmetry": 0.12}, "C2": {"Vzz_1e21_V_per_m2": 2.88, "asymmetry": 0.14}, "C3": {"Vzz_1e21_V_per_m2": 2.45, "asymmetry": 0.66}, "C4": {"Vzz_1e21_V_per_m2": -2.23, "asymmetry": 0.55}, "C5": {"Vzz_1e21_V_per_m2": -2.21, "asymmetry": 0.55}, "C6": {"Vzz_1e21_V_per_m2": 2.85, "asymmetry": 0.39}, "C7": {"Vzz_1e21_V_per_m2": -1.38, "asymmetry": 0.3}, "H1": {"Vzz_1e21_V_per_m2": 2.82, "asymmetry": 0.06, "isotope": "2H", "quadrupole_coupling_size_MHz": 0.195, "highest_NQR_line_MHz": 0.149}, "H2": {"Vzz_1e21_V_per_m2": 2.96, "asymmetry": 0.08, "isotope": "2H", "quadrupole_coupling_size_MHz": 0.204, "highest_NQR_line_MHz": 0.157}, "H3": {"Vzz_1e21_V_per_m2": 2.84, "asymmetry": 0.07, "isotope": "2H", "quadrupole_coupling_size_MHz": 0.196, "highest_NQR_line_MHz": 0.15}, "H4": {"Vzz_1e21_V_per_m2": 2.75, "asymmetry": 0.08, "isotope": "2H", "quadrupole_coupling_size_MHz": 0.19, "highest_NQR_line_MHz": 0.146}, "H5": {"Vzz_1e21_V_per_m2": 2.6, "asymmetry": 0.02, "isotope": "2H", "quadrupole_coupling_size_MHz": 0.18, "highest_NQR_line_MHz": 0.136}, "H6": {"Vzz_1e21_V_per_m2": 2.68, "asymmetry": 0.03, "isotope": "2H", "quadrupole_coupling_size_MHz": 0.185, "highest_NQR_line_MHz": 0.14}, "N": {"Vzz_1e21_V_per_m2": -7.47, "asymmetry": 0.21, "Vzz_axis": "at 56° to its shortest bond (to C)", "isotope": "14N", "quadrupole_coupling_size_MHz": 3.69, "highest_NQR_line_MHz": 2.96}, "S1": {"Vzz_1e21_V_per_m2": -24.0, "asymmetry": 0.73, "isotope": "33S", "quadrupole_coupling_size_MHz": 40.3, "highest_NQR_line_MHz": 21.9}, "S2": {"Vzz_1e21_V_per_m2": 16.4, "asymmetry": 0.53, "isotope": "33S", "quadrupole_coupling_size_MHz": 27.5, "highest_NQR_line_MHz": 14.4}}}, "structure": {"cell": {"a": 6.222, "b": 15.354, "c": 7.411, "beta": 91.26}, "sites": [["C", "4e", 0.01, 0.0522, 0.3473], ["C", "4e", 0.1631, 0.0036, 0.6308], ["C", "4e", 0.1749, 0.0562, 0.4777], ["C", "4e", 0.1874, 0.6438, 0.6322], ["C", "4e", 0.34, 0.587, 0.5751], ["C", "4e", 0.358, 0.1184, 0.4554], ["C", "4e", 0.4767, 0.2084, 0.9595], ["H", "4e", 0.0175, 0.0929, 0.2278], ["H", "4e", 0.0279, 0.6304, 0.6794], ["H", "4e", 0.2893, 0.0072, 0.734], ["H", "4e", 0.3213, 0.5168, 0.5688], ["H", "4e", 0.408, 0.1208, 0.3149], ["H", "4e", 0.495, 0.1018, 0.5435], ["N", "4e", 0.4702, 0.1235, 0.9776], ["S", "4e", 0.2609, 0.2265, 0.5162], ["S", "4e", 0.2826, 0.7516, 0.1206]], "relaxed_in": "r²SCAN+rVV10", "starting_structure": "a measured one from the Crystallography Open Database"}, "ground_state": {"method": "r²SCAN+rVV10", "program": "dft", "energy_above_hull_meV_per_atom": 222, "magnetic_order": "none"}, "notes_on_the_results": {"notes": ["By Löwdin's projections, N's p orbital along the axis of Vzz holds 1.57 electrons, and the two across it 1.18 each on average. These counts move charge from anions to cations, so they compare only between sites with like neighbours, and to about 0.03 electron. In our tests such counts followed large changes of a gradient, but not always those of about 10%.", "The remaining notes are on the crystal's structure and ground state.", "Its volume ends 6% smaller than in the measured structure from which it began. The calculation leaves out thermal and zero-point expansion."]}, "run_times": {"this_property": ["r²SCAN+rVV10 single point with electric field gradients (64 atoms, 60 k-points): 21 s on 16 vCPUs (AMD EPYC).", "r²SCAN+rVV10 single point (64 atoms, 60 k-points): 33 s on 16 vCPUs (AMD EPYC).", "Together these used 14 vCPU-minutes."]}}